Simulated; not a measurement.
{"formula": "RaYb2CoO5", "space_group": "Immm", "property": "a calculation that gave no result", "of": {"calculation": "the spins' linear response", "settings": {"transition": "Néel", "functional": "r2SCAN"}}, "method": {"name": "the spins' linear response, for the crystal as relaxed in r²SCAN+U (U = 2.3 eV on Co)", "program": "dft"}, "notes": ["The remaining notes are on the crystal's structure and ground state.", "Nearly all the compounds of Ra from which the hull is built are copies of like elements' compounds, so a missing competing phase is likelier than usual.", "r²SCAN binds trivalent Yb too weakly, by about 0.6 eV for each Yb atom beyond its usual error, and divalent YbCl₂ by 0.4, in our tests against measurement. It also puts Yb's filled 4f levels too high, which narrows the gap of a compound of divalent Yb or closes it.", "Beside the open 4f shell of trivalent Ce, Eu or Yb, the gap in r²SCAN+U usually opens at the 4f levels, and was 4 to 8 times too narrow in our tests on five oxides.", "r²SCAN+U can choose the wrong magnetic order, or give one to a crystal that really has none."], "caution": "The crystal's structure or ground state is in some doubt; see the notes after the results.", "structure": {"cell": {"a": 3.754, "b": 5.772, "c": 11.39}, "sites": [["Ra", "2a", 0, 0, 0], ["Yb", "4j", 0.5, 0, 0.2957], ["Co", "2c", 0.5, 0.5, 0], ["O", "2d", 0.5, 0, 0.5], ["O", "8l", 0, 0.2372, 0.3466]], "relaxed_in": "r²SCAN+U (U = 2.3 eV on Co)", "starting_structure": "a guess, made by putting other elements into another crystal's structure, with its cell estimated from like compounds, by learned potentials and a fit to DFT's volumes"}, "ground_state": {"method": "r²SCAN+U", "program": "dft", "energy_above_hull_meV_per_atom": 17, "magnetic_order": "antiferromagnetic"}, "notes_on_the_results": {"notes": ["The calculation in r²SCAN gave no ordering temperature. The response leaves out the U with which the crystal was relaxed. The response couldn't be completed, as happens where a moment dies on the finer mesh or the state is unstable, so there are no values.", "The remaining notes are on the crystal's structure and ground state.", "The crystal lies 17 meV per atom above another structure of this formula, one built by analogy with a form of BaYb₂CoO₅, in space group Pnma."]}, "run_times": {"this_calculation": ["r²SCAN single point (18 atoms, 4×4×4 k-mesh, spin-polarised, light settings): 79 s on 16 vCPUs (Intel Xeon).", "r²SCAN single point with exchange couplings, with its SCF unconverged, 2 runs (18 atoms, 392 k-points, spin-polarised): 8.4 to 23 min each on 32 vCPUs (Intel Xeon).", "r²SCAN single point with exchange couplings, stopped by an error (18 atoms, 392 k-points, spin-polarised): 39 min on 32 vCPUs (Intel Xeon).", "Together these used 38 vCPU-hours."]}}